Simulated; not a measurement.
{"formula": "As2S3", "space_group": "R-3m", "property": "phonon spectrum", "method": {"name": "harmonic phonons by finite displacements in r²SCAN+rVV10", "program": "Our DFT code for the forces and phonopy 4.13 for the interpolation, with our own scripts for the force constants and sums", "known_error": "In our tests of r²SCAN, 11 of 136 crystals with a measured structure had an imaginary mode, and in 7 crystals whose lowest mode was at 20i to 73i cm⁻¹, VASP's lay within 9 cm⁻¹ of it."}, "notes": ["The force constants are from frozen waves at 4 distinct wavevectors, on a superlattice that is at least 7 Å across.", "The LO–TO splitting is from Born charges and ε∞ found by perturbation theory in our DFT code with r²SCAN.", "The zone's boundary is listed only where a wave doubles the cell.", "The dispersion's lines are in the reciprocal axes of the conventional cell, and run from Γ up to the wave that doubles the primitive cell. A point with * is interpolated, which is least sure for the lowest branches, and can make a real mode imaginary. At ζ = 0 the longitudinal modes have their shift for that direction. On a superlattice under 10 Å across, a low mode with * can be off by half or more, as one was in our test of HfVGe.", "A negative frequency is an imaginary one.", "Wavevectors q are in the reciprocal axes of the conventional cell."], "caution": "Some of these results are doubtful; see the notes after them.", "structure": {"cell": {"a": 3.609, "c": 27.071}, "sites": [["As", "6c", 0, 0, 0.3955], ["S", "3a", 0, 0, 0], ["S", "6c", 0, 0, 0.2211]], "relaxed_in": "r²SCAN+rVV10", "starting_structure": "a calculated one from the Open Quantum Materials Database"}, "values": {"has_imaginary_modes": true, "most_imaginary_frequency_cm-1": -91, "most_imaginary_at": "q = (0, 1/2, 1)", "highest_frequency_cm-1": 343, "optical_frequencies_at_gamma_cm-1": [-43, -43, 67, 67, 133, 211, 211, 240, 240, 263, 310, 343], "frequencies_at_zone_boundary_cm-1": {"q = (0, 1/2, 1)": [-91, -55, 80, 95, 133, 135, 154, 176, 177, 209, 209, 239, 249, 276, 288], "q = (1/2, 0, 1/2)": [-88, -73, 81, 98, 126, 132, 167, 179, 181, 199, 203, 238, 252, 272, 293], "q = (0, 0, 3/2)": [-12, -12, 40, 62, 62, 66, 66, 124, 204, 204, 241, 241, 275, 327, 340]}, "dispersion_cm-1": {"(ζ, 0, 0)": {"ζ = 0": [-43, 0, 0, 0, 67, 67, 133, 211, 211, 240, 240, 263, 285, 310, 343], "ζ = 3/8*": [-73, -32, 75, 88, 141, 141, 160, 178, 196, 203, 221, 228, 255, 280, 295], "ζ = 3/4*": [21, 61, 67, 76, 132, 148, 152, 173, 214, 216, 221, 265, 268, 296, 306], "ζ = 9/8*": [18, 32, 67, 78, 92, 103, 119, 199, 218, 230, 234, 255, 282, 316, 329], "ζ = 3/2": [-91, -55, 80, 95, 133, 135, 154, 176, 177, 209, 209, 239, 249, 276, 288]}, "(ζ, ζ, 0)": {"ζ = 0": [-43, 0, 0, 0, 67, 67, 133, 211, 211, 240, 240, 263, 285, 310, 343], "ζ = 1/6*": [-15, 31, 80, 96, 138, 147, 148, 184, 202, 209, 222, 252, 273, 285, 292], "ζ = 1/4*": [-29, 35, 92, 102, 132, 155, 155, 181, 196, 202, 212, 217, 241, 264, 268], "ζ = 1/3*": [38, 41, 114, 114, 120, 130, 174, 186, 189, 207, 212, 214, 214, 250, 250], "ζ = 1/2": [-91, -55, 80, 95, 133, 135, 154, 176, 177, 209, 209, 239, 249, 276, 288]}, "(0, 0, ζ)": {"ζ = 0": [-43, -43, 0, 0, 0, 67, 67, 133, 211, 211, 240, 240, 274, 324, 343], "ζ = 3/8*": [-34, -34, 11, 11, 14, 67, 67, 132, 210, 210, 241, 241, 274, 324, 342], "ζ = 3/4*": [-18, -18, 27, 34, 34, 66, 66, 129, 207, 207, 241, 241, 274, 325, 342], "ζ = 9/8*": [-13, -13, 36, 55, 55, 66, 66, 126, 205, 205, 241, 241, 275, 327, 341], "ζ = 3/2": [-12, -12, 40, 62, 62, 66, 66, 124, 204, 204, 241, 241, 275, 327, 340]}}, "density_of_states": {"bin_width_cm-1": 20, "percent_of_modes": [1, 2, 4, 6, 6, 3, 8, 7, 8, 5, 14, 7, 6, 7, 6, 2, 1, 0], "percent_imaginary": 6.8}, "mean_frequency_cm-1": null, "zero_point_energy_meV_per_atom": null, "vibrational_entropy_J_per_K_mol_atoms": null, "isochoric_heat_capacity_J_per_K_mol_atoms": null}, "ground_state": {"method": "r²SCAN+rVV10", "program": "our DFT code", "energy_above_hull_meV_per_atom": 100, "magnetic_order": "none"}, "notes_on_the_results": {"notes": ["There are imaginary modes at 4 of the 4 wavevectors that were calculated. The lowest calculated mode is 91i cm⁻¹ at q = (0, 1/2, 1). It has 85% of its kinetic energy on As and 15% on S. As moves furthest. So the crystal would distort at 0 K, unless zero-point motion prevents it. Heat can make such a structure stable, which harmonic phonons can't show.", "The optical frequencies at Γ are without the shift of the longitudinal modes, which takes none above the highest.", "The sums over the modes don't count as values, since they need every mode to be real. With every imaginary mode, which is 6.8% of all, taken as a real one of the same size, the sums over the zone give a mean frequency of 170 cm⁻¹, a zero-point energy of 31.6 meV per atom, and at 298 K an entropy of 34.9 and a heat capacity of 23.3 J/(K·mol of atoms).", "The remaining notes are on the crystal's structure and ground state.", "The crystal lies 100 meV per atom above another structure of this formula, a measured one (COD 9008211) in space group P2_1/c.", "At its size, the gap in r²SCAN+rVV10 is typically 20 to 40% too narrow, by our tests, and can be under half the real one."]}, "run_times": {"this_property": ["Our DFT code, r²SCAN+rVV10 single point (5 atoms, 784 k-points): 11 s on 4 vCPUs (Intel Xeon).", "Our DFT code, r²SCAN+rVV10 single point, 21 runs: from 8 s to 31 s (both of those: 10 atoms, 392 k-points) on 16 vCPUs, summing to 6.8 min.", "Our DFT code, r²SCAN DFPT permittivity and Born charges with their ground state (5 atoms, 338 k-points, 800-point k-mesh for the density and further k-points of its own for the field's response): 18 s on 16 vCPUs (AMD EPYC).", "phonopy, phonon spectrum and thermal properties from given force constants (5 atoms): 2 s on 4 vCPUs (Intel Xeon).", "phonopy, phonon density of states from given force constants (5 atoms): 2 s on 4 vCPUs (Intel Xeon).", "phonopy, phonon dispersion from given force constants (5 atoms): 2 s on 4 vCPUs (Intel Xeon).", "Together these used 1.9 vCPU-hours."]}}